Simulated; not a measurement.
{"formula": "Rb3NpSe4", "space_group": "P2/c", "property": "altermagnetism and spin splitting", "method": {"name": "r²SCAN+rVV10", "program": "dft", "known_error": "Its classing of a given order agreed with a second analysis for all 137 antiferromagnets in our tests, so it is as sure as the calculated order and structure."}, "notes": ["The values leave out spin–orbit coupling.", "The remaining notes are on the crystal's structure and ground state.", "A partly filled 5f shell has several states in r²SCAN, and a calculation can end in one that is up to 0.1 eV per atom above the lowest, with another gap and another ranking of the magnetic orders.", "The moments on neptunium are the spins alone, without the orbital moment, which opposes the spin and is usually as large or larger. The real moments on neptunium, and their order, may be quite different, or they may vanish.", "r²SCAN puts the filled 5f levels of neptunium too high and the empty ones too low, so the real gap may be much wider than r²SCAN's.", "r²SCAN+rVV10 can choose the wrong magnetic order, or give one to a crystal that really has none."], "values": {"is_altermagnet": false, "largest_spin_moment_within_a_sphere_μB": 2.67}, "structure": {"cell": {"a": 8.353, "b": 9.355, "c": 7.5, "beta": 109.37}, "sites": [["Rb", "2e", 0, 0.1079, 0.25], ["Rb", "2e", 0, 0.6098, 0.25], ["Rb", "2f", 0.5, 0.3895, 0.25], ["Np", "2f", 0.5, 0.8843, 0.25], ["Se", "4g", 0.283, 0.3168, 0.5479], ["Se", "4g", 0.3144, 0.1007, 1.0012]], "relaxed_in": "r²SCAN+rVV10", "starting_structure": "a calculated one from the Alexandria database"}, "ground_state": {"method": "r²SCAN+rVV10", "program": "dft", "energy_above_hull_meV_per_atom": 57, "magnetic_order": "antiferromagnetic"}, "notes_on_the_results": {"notes": ["In the calculated order, spins are parallel out to 7.50 Å, and opposed in all of the Np–Np pairs at 8.11 Å and in all at 8.23 Å. The real crystal's pattern can be another.", "It isn't an altermagnet, since a translation takes one spin's atoms to the other's, which makes the two spins' bands the same at every k-point. None of the orders that were searched is one."]}}